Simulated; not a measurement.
{"subject": "A step of wet etching: the Si–H bond of SiH(GeH₃)₂–H, attacked in water by H₂SO₅, as an oxidant, with 3 further water molecules", "context": "The cluster is a free molecule that stands for one site of SiGe, with no lattice to hold it. The etchant is met in sulfuric acid with H₂O₂. Clusters and etchants are crossed systematically, so this needn't be a workable etch, and one step's rate isn't a film's etch rate.", "cluster_smiles": "[GeH3][SiH:1]([GeH3])[H:2]", "etchant_smiles": "[OH:3][O:4]S(O)(=O)=O", "numbered_atoms": "1 is the centre, 2 leaves it, and 3 or an atom like it attacks, and parts from 4. Protons on N, O, S and halogens are free to move, so the names are of the starting forms.", "total_charge": 0, "method": {"search": "A learned potential (OrbMol-v2), with a correction for the solvent that we fitted to DFT, searched at random for the complexes, intermediates and saddles, with protons passing directly or by way of the other molecules. It kept only paths on which the named etchant breaks the named bond, though a water may bind the centre too, and which leave the cluster's other bonds whole. So an attack by another of the molecules, on another bond or on a capping group may be faster. Most of that search ran on a quicker network that we taught to copy the potential, which then refined the lowest. A further search sought only a 1,2-shift, in which the oxidant's O binds one end of the bond, and the other end moves on to it as the oxidant splits. All structures are closed shells, so no path by way of radicals, or of the solid's own electrons and holes, was searched.", "structures_and_vibrations": "B3LYP-D4 in PySCF, in a C-PCM continuum of water with SMD's radii (but at least 2 Å for metals), then converged the lowest candidates, followed each saddle downhill to both its ends by relaxations in short steps, and gave the vibrations, by differences of its forces. Its basis is def2-SVP on H to F, and def2-TZVP on heavier atoms without the main groups' f functions, with diffuse functions on N, chalcogens and halogens. Every structure, vibration and energy here is from DFT or beyond. ", "energies": "Final energies are single points by PySCF, in the def2-TZVPD basis with density fitting, in SMD's continuum of water at 25 °C, with SMD18's radii for Br and I and at least 2 Å for each metal. Elements past Kr have def2's scalar-relativistic core potentials, and there is no other relativity, no spin–orbit coupling and no counterpoise correction. The second continuum is C-PCM, with 1.2 times the van der Waals radii (1.32 Å for H, and at least 2.4 Å for metals) and no surface tensions. The values in a vacuum are on the same structures. There most ions with two or more negative charges don't bind their last electrons, which only the basis holds in. CCSD(T) is a composite estimate of its basis limit in a vacuum, with ωB97M-V's solvation energy added: Hartree–Fock in quadruple zeta, MP2's correlation extrapolated from triple and quadruple zeta (both by PySCF), and Psi4's DLPNO-CCSD(T) less its local MP2 in triple zeta, with its normal cut-offs, but for a tight one on pairs and looser ones on triples. The bases are jun-cc-pV(n+d)Z for H, B to F and Al to Cl, cc-pwCVnZ for the d block, and aug-cc-pwCVnZ less its highest diffuse shell for the heavier p block, with core potentials from Cu on. The d block's outer cores and the heavier p block's d shells are correlated, and other cores are frozen. On 14 small reactions of ours, the local approximation was 0.014 eV (0.6% of their mean size) from canonical CCSD(T) on average, and at most 0.04 eV (3%), and bound every complex a little too weakly.", "charges_and_bond_orders": "Charges, Wiberg's bond orders (both in intrinsic atomic orbitals) and frontier levels are ωB97M-V's in SMD. Atoms are numbered by their lines in that point's own structure, and angles are in degrees.", "free_energies": "A free energy adds to each method's energy the zero-point and thermal terms of a rigid rotor and harmonic oscillator, with Grimme's free-rotor entropy for soft modes, at 1 mol/L. Each state is the lowest arrangement that was found for it, with no symmetry number or entropy of conformers, so values are for one bond. Changes of conformer and of hydrogen bonds, the moves of protons away from an intermediate's centre or within the reactants' and products' complexes, and a metal's uptake of water are all taken to be fast.", "barriers_and_rates": "The barrier is the largest rise in free energy along the path, from the separate reactants, their complex, or any intermediate that is reached before that rise's top. B3LYP-D4, with estimated thermal terms, judges which minima off the path are so reached. But where such a minimum seemed deep enough to raise the barrier, and its way in lay within about 30 kJ/mol of that top, ωB97M-V at 25 °C settles it for all methods. Every method's barrier is along the path that is lowest by ωB97M-V, which needn't be its own lowest. Rates are Eyring's, with no tunnelling or recrossing. The continuum is that of pure water at 25 °C at every temperature, which is a rough stand-in for a hot or concentrated bath, and its own entropy is counted in the energy. Bringing molecules together costs a gas's entropy here, so a barrier from the separate reactants probably grows too fast with temperature, by roughly 15 kJ/mol in 100 K, and these rates give no reliable activation energy."}, "known_errors": "These calculations missed their check against measurements, in every method. On 31 measured rates of molecules in water, ωB97M-V's barriers are 13 kJ/mol (17%) off on average, which is over a hundredfold in rate. It orders 49 of 53 clearly different pairs of molecules' rates rightly, but its differences are about as far off as the measured ones are large. Against 19 etch rates of Si, Ge and their compounds, each taken as one site's barrier, it's 27 kJ/mol (30%) off, and orders only 16 of 21 clear pairs rightly, so it doesn't predict selectivities. Its 22 activation energies are 30 kJ/mol (51%) too low on average. No molecule tested an oxidation, fluoride's attack on Si, or any bond of Si or Ge but Si–O, and nothing tested HfO₂, ZrO₂, a low-k film or any III–V compound but AlN. For Si–Si and Si–H bonds, ωB97M-V's barriers are 4 kJ/mol (5%) off on average against five etch rates of silicon, in baths with no oxidant. In our oxidations by peroxides, ωB97M-V is on average 14 kJ/mol (about 12% of the barrier) above CCSD(T) at 100 highest saddles whose O–O is over 1.7 Å, by up to 49, but on average level with it at 292 shorter ones. So a barrier with a long O–O is probably too high, and its choice between two mechanisms with unlike O–O lengths is unreliable. The products' complex is the lowest oxidised form that was found, which may lie further steps beyond the last saddle. In our own tests, three new searches in place of the one, with an earlier and less thorough way of following them up, moved 102 barriers by 4 kJ/mol (6%) on average, 13 of them by over 10, and by at most 26. Converging and vibrating the structures again in a triple-zeta basis on every atom moved 21 smaller cases' barriers by 1.2 kJ/mol (1.4%) on average, and by at most 4. The forces leave out the grid's response. Adding it, on a finer grid, moved 34 structures' free energies by 0.3 kJ/mol on average (0.4% of a typical barrier), and by at most 3.", "separate_reactants": {"about": "The zero of every level is the cluster alone at 1 mol/L, and the etchant together with its waters at 1 mol/L, each in the continuum. That leaves out the coming together of HSO₅⁻ and H₃O⁺ from a dilute bath, whose free energy is +20 kJ/mol by ωB97M-V at 1 mol/L, from three waters round each.", "cluster": {"centre": "Si2", "centre's_charge": 0.28, "centre's_neighbours": [{"atoms": "Si2–H7", "group": "H, which leaves", "length_ang": 1.488, "bond_order": 0.96, "charge": -0.12}, {"atoms": "Si2–Ge1", "group": "GeH₃", "length_ang": 2.391, "bond_order": 1.0, "charge": 0.23, "angle_from_the_leaving_atom": 110}, {"atoms": "Si2–Ge3", "group": "GeH₃", "length_ang": 2.39, "bond_order": 1.0, "charge": 0.23, "angle_from_the_leaving_atom": 110}, {"atoms": "Si2–H8", "group": "H", "length_ang": 1.488, "bond_order": 0.96, "charge": -0.12, "angle_from_the_leaving_atom": 108}], "highest_filled_eV": -9.557, "lowest_empty_eV": 1.316}, "etchant_with_its_waters": {"molecules": "HSO₅⁻ + H₃O⁺ + 2 H₂O", "highest_filled_eV": -10.793}}, "mechanism": "oxidation in one step", "lowest_path_found": [{"point": "the reactants' complex", "molecules": "HSO₅⁻ + Ge₂SiH₈ + H₃O⁺ + 2 H₂O", "free_energy_at_25_C_kJ_per_mol": {"ωB97M-V": 31.9, "PBE0-D3(BJ)": 32.1, "r²SCAN-D4": 33.9, "LC-ωPBE-D3(BJ)": 30.0, "ωB97M-V in C-PCM": 39.8}, "energy_without_thermal_terms_by_ωB97M-V_kJ_per_mol": -20.3, "centre": "Si2", "centre's_charge": 0.28, "centre's_neighbours": [{"atoms": "Si2–H4", "group": "H, which leaves", "length_ang": 1.483, "bond_order": 0.96, "charge": -0.12}, {"atoms": "Si2–Ge1", "group": "GeH₃", "length_ang": 2.391, "bond_order": 1.0, "charge": 0.23, "angle_from_the_leaving_atom": 111}, {"atoms": "Si2–Ge3", "group": "GeH₃", "length_ang": 2.39, "bond_order": 1.0, "charge": 0.23, "angle_from_the_leaving_atom": 110}, {"atoms": "Si2–H17", "group": "H", "length_ang": 1.49, "bond_order": 0.95, "charge": -0.12, "angle_from_the_leaving_atom": 107}]}, {"point": "saddle 1", "what": "Between the two ends of its descents, Si2–O5 forms, H4–O5 forms, Si2–H4 breaks, O5–O6 breaks and H21 moves from O5 to O6.", "unstable_mode_per_cm": "779i", "that_mode_mostly_changes": ["H4–O5", "Si2–H4"], "free_energy_at_25_C_kJ_per_mol": {"ωB97M-V": 139.3, "PBE0-D3(BJ)": 101.2, "r²SCAN-D4": 70.6, "LC-ωPBE-D3(BJ)": 152.2, "ωB97M-V in C-PCM": 166.2}, "energy_without_thermal_terms_by_ωB97M-V_kJ_per_mol": 99.3, "centre": "Si2", "centre's_charge": 0.32, "centre's_neighbours": [{"atoms": "Si2–H4", "group": "H, which leaves", "length_ang": 1.588, "bond_order": 0.65, "charge": -0.01}, {"atoms": "Si2–Ge1", "group": "GeH₃", "length_ang": 2.393, "bond_order": 0.99, "charge": 0.26, "angle_from_the_leaving_atom": 104}, {"atoms": "Si2–Ge3", "group": "GeH₃", "length_ang": 2.392, "bond_order": 0.99, "charge": 0.25, "angle_from_the_leaving_atom": 106}, {"atoms": "Si2–O5", "group": "OH(O)", "length_ang": 2.933, "bond_order": 0.11, "charge": -0.41, "hydrogen_bonds_accepted": 0, "angle_from_the_leaving_atom": 10}, {"atoms": "Si2–H17", "group": "H", "length_ang": 1.486, "bond_order": 0.96, "charge": -0.09, "angle_from_the_leaving_atom": 105}], "other_changing_bonds": [{"atoms": "H4–O5", "length_ang": 1.398, "bond_order": 0.27}, {"atoms": "O5–O6", "length_ang": 1.765, "bond_order": 0.62}], "other_imaginary_modes_counted_as_real_per_cm": ["17i"]}, {"point": "the products' complex", "molecules": "HSO₄⁻ + Ge₂SiH₈O + H₃O⁺ + 2 H₂O", "free_energy_at_25_C_kJ_per_mol": {"ωB97M-V": -396.5, "PBE0-D3(BJ)": -396.2, "r²SCAN-D4": -388.9, "LC-ωPBE-D3(BJ)": -404.8, "ωB97M-V in C-PCM": -387.7}, "energy_without_thermal_terms_by_ωB97M-V_kJ_per_mol": -458.4, "centre": "Si2", "centre's_charge": 0.75, "centre's_neighbours": [{"atoms": "Si2–H4", "group": "H(O), which leaves", "length_ang": 4.53, "bond_order": 0, "charge": 0.43}, {"atoms": "Si2–Ge1", "group": "GeH₃", "length_ang": 2.395, "bond_order": 0.96, "charge": 0.18}, {"atoms": "Si2–Ge3", "group": "GeH₃", "length_ang": 2.395, "bond_order": 0.97, "charge": 0.2}, {"atoms": "Si2–O5", "group": "OH", "length_ang": 1.683, "bond_order": 0.72, "charge": -0.87, "hydrogen_bonds_accepted": 1}, {"atoms": "Si2–H17", "group": "H", "length_ang": 1.487, "bond_order": 0.92, "charge": -0.14}]}], "barrier": {"at_25_C_kJ_per_mol": {"ωB97M-V": 139.3, "PBE0-D3(BJ)": 101.2, "r²SCAN-D4": 70.6, "LC-ωPBE-D3(BJ)": 152.2, "ωB97M-V in C-PCM": 166.2}, "range_over_the_methods_kJ_per_mol": 95.6, "that_range_as_percent_of_ωB97M-V's_barrier": 69, "by_ωB97M-V_it_runs": "from the separate reactants to saddle 1", "its_parts_by_ωB97M-V_kJ_per_mol": {"energy_in_a_vacuum": 119.9, "the_continuum": -20.6, "zero_point_energy": -8.7, "thermal_enthalpy": 2.9, "minus_T_times_entropy": 45.9}, "the_same_rise_by_the_structures'_B3LYP-D4_kJ_per_mol": 97.9}, "rates": [{"celsius": 25, "barrier_by_ωB97M-V_kJ_per_mol": 139.3, "log10_of_the_rate_per_second_with_1_mol_per_L_of_etchant_with_its_parts_together": {"ωB97M-V": -11.6, "PBE0-D3(BJ)": -4.9, "r²SCAN-D4": 0.4, "LC-ωPBE-D3(BJ)": -13.9, "ωB97M-V in C-PCM": -16.3}}, {"celsius": 80, "barrier_by_ωB97M-V_kJ_per_mol": 148.5, "log10_of_the_rate_per_second_with_1_mol_per_L_of_etchant_with_its_parts_together": {"ωB97M-V": -9.1, "PBE0-D3(BJ)": -3.5, "r²SCAN-D4": 1.1, "LC-ωPBE-D3(BJ)": -11.0, "ωB97M-V in C-PCM": -13.1}}, {"celsius": 130, "barrier_by_ωB97M-V_kJ_per_mol": 156.8, "log10_of_the_rate_per_second_with_1_mol_per_L_of_etchant_with_its_parts_together": {"ωB97M-V": -7.4, "PBE0-D3(BJ)": -2.5, "r²SCAN-D4": 1.5, "LC-ωPBE-D3(BJ)": -9.1, "ωB97M-V in C-PCM": -10.9}}], "net_reaction": {"about": "That bond's reaction with the neutral reagent, between separate molecules in the continuum with no explicit water, each at 1 mol/L but for water, which is pure. The path's own products may differ from these, as by taking up water. Against eight measured equilibria, ωB97M-V's net reactions are 28 kJ/mol (109%) too favourable for the four in which HF replaces a borate's OH, and 6 (47%) off on average for the rest.", "smiles": "O=S(=O)(O)OO + [GeH3][SiH2][GeH3] >> O=S(=O)(O)O + O[SiH]([GeH3])[GeH3]", "free_energy_at_25_C_kJ_per_mol": {"ωB97M-V": -423.8, "PBE0-D3(BJ)": -417.5, "r²SCAN-D4": -412.7, "LC-ωPBE-D3(BJ)": -427.7, "CCSD(T)": -432.8, "ωB97M-V in C-PCM": -420.4}, "energy_without_thermal_terms_by_ωB97M-V_kJ_per_mol": -430.1}, "starts_in_the_search": 9759, "doubts": ["Some of these results are doubtful; see the notes after them."], "series": ["Si–H, with H or GeH₃ on the centre, in which what changes is the number of GeH₃ groups on the centre", "MH–H with two M′H₃ groups, in which what changes is the elements M and M′", "SiH(GeH₃)₂–H with each etchant"], "structures_ang": {"the separate cluster": ["Ge -1.961 -0.333 0.190", "Si 0.163 0.576 0.803", "Ge 1.845 -0.081 -0.761", "H -2.370 0.162 -1.212", "H -1.897 -1.874 0.157", "H -3.062 0.081 1.189", "H 0.534 0.108 2.167", "H 0.075 2.062 0.844", "H 1.973 -1.617 -0.805", "H 3.225 0.506 -0.394", "H 1.476 0.410 -2.177"], "the reactants' complex": ["Ge 1.732 2.982 -1.586", "Si 2.328 1.303 0.007", "Ge 2.622 -0.821 -1.047", "H 1.321 1.207 1.090", "O -1.563 0.234 2.117", "O -1.421 1.468 1.400", "S -1.947 1.301 -0.172", "O -0.976 0.419 -0.820", "O -1.879 2.677 -0.595", "O -3.275 0.717 -0.087", "O 0.413 -1.702 1.984", "O -3.379 -2.106 0.362", "O -0.903 -2.137 -0.208", "H 2.991 3.420 -2.366", "H 0.705 2.458 -2.607", "H 1.143 4.233 -0.901", "H 3.621 1.693 0.637", "H 1.438 -1.167 -1.969", "H 2.762 -1.950 0.000", "H 3.906 -0.813 -1.904", "H -0.686 -0.214 2.020", "H 1.372 -1.647 1.836", "H 0.296 -2.303 2.738", "H -1.903 -2.262 0.037", "H -3.518 -1.145 0.213", "H -3.954 -2.555 -0.278", "H -0.375 -2.096 0.660", "H -0.869 -1.194 -0.557"], "saddle 1": ["Ge 2.301 -1.673 -1.770", "Si 0.188 -2.146 -0.749", "Ge 0.333 -2.730 1.566", "H -0.570 -0.751 -0.795", "O -1.602 0.159 -1.044", "O -2.828 1.396 -1.331", "S -2.521 2.620 -0.382", "O -1.205 3.154 -0.747", "O -2.553 2.134 1.001", "O -3.615 3.529 -0.696", "O 1.630 0.990 1.173", "O -0.574 0.895 2.355", "O 1.170 1.932 -1.096", "H 3.177 -0.927 -0.747", "H 2.108 -0.791 -3.018", "H 2.988 -2.993 -2.170", "H -0.657 -3.078 -1.539", "H 1.501 -1.946 2.194", "H 0.594 -4.241 1.710", "H -0.972 -2.361 2.298", "H -2.292 -0.455 -0.718", "H 0.698 0.901 1.663", "H 1.458 1.333 0.188", "H 2.049 0.111 1.133", "H -1.283 1.335 1.818", "H -0.891 -0.007 2.519", "H 1.099 1.271 -1.802", "H 0.268 2.336 -1.015"], "the products' complex": ["Ge 1.396 0.009 -2.637", "Si 0.776 1.874 -1.269", "Ge 2.547 2.518 0.210", "H 0.021 -2.591 -1.381", "O -0.617 1.526 -0.393", "O 1.021 -1.099 1.202", "S 0.236 -0.522 2.464", "O 1.206 -0.566 3.539", "O -0.925 -1.396 2.659", "O -0.164 0.848 2.113", "O -2.251 -0.414 -0.828", "O -0.505 -2.357 -0.597", "O -3.280 -0.623 1.477", "H 0.168 -0.569 -3.372", "H 2.032 -1.123 -1.807", "H 2.424 0.458 -3.699", "H 0.427 3.012 -2.161", "H 3.708 3.108 -0.619", "H 2.072 3.590 1.213", "H 3.084 1.311 1.001", "H -0.478 1.307 0.571", "H -0.876 -3.192 -0.268", "H -1.642 0.402 -0.742", "H -2.745 -0.495 0.086", "H -1.622 -1.202 -0.849", "H 0.416 -1.552 0.542", "H -2.491 -0.929 1.989", "H -3.938 -1.332 1.557"]}, "notes_on_the_results": {"doubts": ["The structures' own method gives a barrier 41 kJ/mol lower, so ωB97M-V's own saddle may lie elsewhere."]}, "run_times": ["search by a learned potential (OrbMol-v2) plus a model of solvation, 2 runs (28 atoms): 442 to 613 s each on 32 vCPUs (AMD EPYC).", "convergence of saddles, with the descents to their ends, by B3LYP-D4 in C-PCM water, in PySCF, 2 runs (28 atoms): 950 to 1,477 s each on 16 vCPUs (AMD EPYC).", "relaxation of the lowest candidates by B3LYP-D4 in C-PCM water, in PySCF, 2 runs (28 atoms): 692 to 858 s each on 16 vCPUs (AMD EPYC).", "vibrations by B3LYP-D4 in C-PCM water, in PySCF, 3 runs (28 atoms): 699 to 1,164 s each on 32 vCPUs (AMD EPYC, Intel Xeon).", "def2-TZVPD single points in PySCF, in four functionals in SMD water, and in ωB97M-V also in C-PCM and a vacuum, 4 runs (28 atoms): 735 to 1,107 s each on 8 vCPUs (AMD EPYC).", "search by a learned potential (OrbMol-v2) plus a model of solvation, 5 runs (11 to 17 atoms): 15 to 750 s each on 16 vCPUs (AMD EPYC, Intel Xeon).", "relaxation of the lowest candidates by B3LYP-D4 in C-PCM water, in PySCF, 4 runs (7 to 12 atoms): 30 to 68 s each on 4 vCPUs (AMD EPYC).", "vibrations by B3LYP-D4 in C-PCM water, in PySCF, 4 runs (7 to 12 atoms): 86 to 295 s each on 4 vCPUs (AMD EPYC).", "relaxation of the lowest candidates by B3LYP-D4 in C-PCM water, in PySCF, 2 runs (17 atoms): 199 to 1,300 s each on 8 vCPUs (AMD EPYC).", "vibrations by B3LYP-D4 in C-PCM water, in PySCF, 2 runs (17 atoms): 233 to 281 s each on 16 vCPUs (AMD EPYC).", "def2-TZVPD single points in PySCF, in four functionals in SMD water, and in ωB97M-V also in C-PCM and a vacuum, 6 runs (7 to 17 atoms): 83 to 347 s each on 4 vCPUs (AMD EPYC, Intel Xeon).", "search by a learned potential (OrbMol-v2) plus a model of solvation, 2 runs (7 to 8 atoms): 141 to 193 s each on 4 vCPUs (AMD EPYC)."]}